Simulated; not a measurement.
{"formula": "RbMg2Cd2Sb3", "space_group": "P-4m2", "property": "band gap", "method": {"name": "HSE06, without phonons or spin–orbit coupling, but for the values that name the coupling", "program": "dft", "known_error": "In our tests on 27 semiconductors to which it gave under 1 eV, HSE06 missed the measured gap by 0.2 eV on average."}, "notes": ["The change that spin–orbit coupling makes to the gap is from HSE06 made self-consistent with it.", "In our tests on 16 gaps under 4 eV, HSE06 with the coupling was 0.2 eV narrower than measured on average, and it can be 1 eV narrower in an ionic crystal."], "values": {"band_gap_eV": 0.95, "gap_type": "indirect, but nearly direct", "valence_top_at": "Γ", "conduction_bottom_at": "Z", "least_direct_gap_eV": 0.98, "least_direct_gap_at": "Γ", "band_gap_with_spin_orbit_eV": 0.77, "least_direct_gap_with_spin_orbit_eV": 0.8}, "structure": {"cell": {"a": 4.673, "c": 11.228}, "sites": [["Rb", "1a", 0, 0, 0], ["Mg", "2g", 0, 0.5, 0.3349], ["Cd", "2g", 0, 0.5, 0.6655], ["Sb", "1d", 0, 0, 0.5], ["Sb", "2f", 0.5, 0.5, 0.1904]], "relaxed_in": "r²SCAN+rVV10", "starting_structure": "a calculated one from the Open Quantum Materials Database"}, "ground_state": {"method": "r²SCAN+rVV10", "program": "dft", "energy_above_hull_meV_per_atom": 0, "band_gap_eV": 0.79, "band_gap_with_spin_orbit_eV": 0.63, "magnetic_order": "none"}, "notes_on_the_results": {"notes": ["At their nearest, the two edges' k-points lie 0.28 Å⁻¹ apart."]}, "run_times": {"this_property": ["HSE06 single point with band energies, 2 runs (8 atoms): 6 s (16 k-points, bands at 3 k-points) and 23 s (64 k-points, bands at 2 k-points) on 16 vCPUs.", "HSE06+SOC single point with band energies (8 atoms, 16 k-points, bands at 3 k-points): 45 s on 16 vCPUs (AMD EPYC).", "Together these used 20 vCPU-minutes."]}}